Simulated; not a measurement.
{"formula": "TaPtGe", "space_group": "Pnma", "property": "relaxed structure and formation energy", "method": {"name": "r²SCAN", "program": "our DFT code", "known_error": "On alloys and other crystals with few anions or none in our tests, it missed measured formation enthalpies by 0.05 eV per atom and volumes by 1.5% on average. Its competing phases and elements may have used any of our builds. Put on one zero, their energies agreed within 0.13 meV per atom in nine of ten, but about one magnetic run in fifty ended in another state."}, "notes": ["A learned potential took the relaxation's first steps, and DFT finished it. No distortion of lower symmetry was looked for, except any that an order of spins or orbitals brings, so the crystal may be unstable against one.", "The values with spin–orbit coupling rest on a further run, with no atom moved. All the others leave it out. In our tests on six compounds, our DFT code and VASP differed by 0.01 eV per atom on average in the coupling's effect on the formation energy.", "The hull is built from a list of measured and predicted phases of these elements, in the same method. Most of those were relaxed by a learned potential and then loosely by DFT, which in a few left the potential's cell as it was.", "In our tests the cohesive energies of 22 transition metals missed by 0.4 eV per atom on average, and a compound carries its elements' errors in proportion.", "The states at the Fermi level are averaged over about 0.1 eV.", "The formation energy is relative to bcc Ta, fcc Pt and diamond Ge.", "Our list of phases has no other structure of this formula, so none was compared."], "structure": {"cell": {"a": 6.53, "b": 3.846, "c": 7.632}, "sites": [["Ta", "4c", 0.0232, 0.25, 0.1571], ["Pt", "4c", 0.1591, 0.25, 0.5731], ["Ge", "4c", 0.2755, 0.25, 0.8742]], "relaxed_in": "r²SCAN", "before_relaxation": {"source": "a calculated one from the Alexandria database", "space_group": "Pnma", "cell": {"a": 6.519, "b": 3.922, "c": 7.647}, "sites": [["Ta", "4c", 0.0245, 0.25, 0.163], ["Pt", "4c", 0.1592, 0.25, 0.5709], ["Ge", "4c", 0.2707, 0.25, 0.8758]]}}, "values": {"formation_energy_eV_per_atom": -0.444, "energy_above_hull_meV_per_atom": 93, "cohesive_energy_eV_per_atom": 6.28, "band_gap_eV": 0.0, "states_at_fermi_level_per_eV_per_atom": 0.45, "unenhanced_sommerfeld_coefficient_mJ_per_K2_per_mol_of_atoms": 1.07, "density_g_per_cm3": 15.55, "volume_Å3_per_atom": 15.98, "magnetic_order": "none", "formation_energy_with_spin_orbit_eV_per_atom": -0.425, "band_gap_with_spin_orbit_eV": 0.0, "states_at_fermi_level_with_spin_orbit_per_eV_per_atom": 0.45, "dimensions_of_bonding": 3, "is_polar": false, "nearest_neighbours_Å": {"Pt–Ge": 2.42, "Ta–Ge": 2.72}, "neighbours": {"Ta": "5 Ge (1 at 2.72, 2 at 2.75 and 2 at 2.86 Å), 6 Pt at 2.90 to 3.30 Å and 4 Ta (2 at 3.09 and 2 at 3.56 Å)", "Pt": "4 Ge (1 at 2.42, 2 at 2.49 and 1 at 2.54 Å), 6 Ta at 2.90 to 3.30 Å and 2 Pt at 3.04 Å [distorted cuboctahedron]", "Ge": "4 Pt (1 at 2.42, 2 at 2.49 and 1 at 2.54 Å) and 5 Ta (1 at 2.72, 2 at 2.75 and 2 at 2.86 Å)"}, "shortest_distances_of_other_pairs_Å": {"Ge–Ge": 3.78}, "lowest_mixture_of_other_formulas": [{"formula": "Ta5Ge3", "space_group": "I4/mcm", "share_of_atoms": 0.37, "formation_energy_eV_per_atom": -0.418, "structure_is_from": "our own calculations"}, {"formula": "Pt2Ge3", "space_group": "Pnma", "share_of_atoms": 0.324, "formation_energy_eV_per_atom": -0.408, "structure_is_from": "the Materials Project"}, {"formula": "TaPt2", "space_group": "Cmcm", "share_of_atoms": 0.306, "formation_energy_eV_per_atom": -0.817, "structure_is_from": "the Materials Project"}], "energy_above_that_mixture_meV_per_atom": 93}, "notes_on_the_results": {"notes": ["The relaxed crystal is itself among the listed phases, one built by analogy with a form of NbPtGe.", "No lower state came from starting with parallel or opposed spins."]}, "run_times": {"relaxation_and_ground_state": ["The learned potential PET-MAD, first guess at the structure, which DFT may not use (12 atoms): 19 s on 4 vCPUs (AMD EPYC).", "Our DFT code, r²SCAN single point, 8 runs (12 atoms): from 15 s (168 k-points, light settings) to 74 s (168 k-points, spin-polarised, light settings) on 4 vCPUs (Intel Xeon), summing to 5.3 min.", "Our DFT code, r²SCAN single point, 4 runs: from 11 s (12 atoms, 168 k-points, spin-polarised, light settings) to 45 s (24 atoms, 96 k-points, spin-polarised, light settings) on 16 vCPUs (Intel Xeon), summing to 1.8 min.", "Our DFT code, r²SCAN relaxation (12 atoms, 200 k-points, 8 steps): 33 s on 16 vCPUs (Intel Xeon).", "Our DFT code, r²SCAN single point with band energies (12 atoms, 240 k-points, bands at 204 k-points): 22 s on 16 vCPUs (Intel Xeon).", "Our DFT code, r²SCAN single point with density of states (12 atoms, 108 k-points, 864-point k-mesh for the density of states): 13 s on 16 vCPUs (Intel Xeon).", "Our DFT code, r²SCAN+SOC single point with density of states (12 atoms, 108 k-points, 864-point k-mesh for the density of states): 68 s on 16 vCPUs (Intel Xeon).", "Together these used 87 vCPU-minutes."]}}